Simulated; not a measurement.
{"material": "amorphous C₆₃Si₃₂H₅ at 2.841 g/cm³", "nominal_atomic_percent": {"C": 63.0, "H": 5.0, "Si": 32.0}, "how_its_cells_were_made": "Learned potentials (NEPs) cooled 6 melts of about 104 atoms (starting temperature 4000 K) at 8.8 to 140 K/ps, at the stated density. Of several coolings of each, the amorphous one of lowest energy was annealed by the learned potential PET-MAD. The amorphous ones were 2 from NEP89 and 4 from the NEP fitted to PBEsol. VASP, in r²SCAN+rVV10 without spin, then relaxed each glass's atoms at 0 K. Springs hindered gas molecules from forming while it was hot. The density is an input. So fast a quench leaves far more dangling bonds than a real film has, and the composition may really crystallise or unmix.", "cell": "Number 2 of 6. One cell's values scatter about the glass's.", "atoms_in_the_cell": {"C": 65, "H": 4, "Si": 33}, "structure": {"method": "A learned potential's quench, last relaxed in r²SCAN+rVV10 by our DFT code.", "cubic_cell_side_angstrom": 10.001, "positions_angstrom": {"C": [[6.89, 0.64, 3.17], [7.83, 4.07, 6.29], [8.84, 2.3, 2.94], [7.06, 7.16, 7.59], [0.73, 9.33, 6.14], [4.34, 6.58, 5.46], [3.07, 2.23, 6.62], [5.28, 9.23, 9.44], [9.19, 6.07, 2.84], [9.75, 6.14, 6.51], [8.06, 2.81, 5.85], [1.33, 3.92, 4.41], [3.93, 3.29, 7.05], [4.14, 4.48, 0.74], [0.67, 7.94, 3.57], [7.0, 3.83, 9.14], [0.56, 5.05, 1.04], [9.19, 7.68, 9.83], [5.89, 4.13, 8.38], [9.38, 2.1, 5.95], [6.14, 1.49, 9.34], [5.04, 3.08, 7.88], [2.64, 6.43, 2.97], [9.22, 7.45, 3.51], [2.04, 7.84, 8.11], [4.96, 7.84, 9.83], [6.8, 5.05, 5.87], [4.58, 1.58, 2.96], [3.12, 3.88, 1.67], [8.46, 0.55, 0.61], [6.86, 7.95, 1.62], [0.95, 0.22, 9.19], [7.16, 2.49, 9.66], [1.72, 8.02, 1.12], [1.34, 7.16, 2.4], [4.4, 0.7, 7.8], [3.84, 6.78, 2.27], [3.25, 8.86, 4.38], [6.1, 9.42, 5.75], [4.28, 6.32, 6.98], [4.74, 9.36, 8.14], [0.38, 6.02, 2.06], [8.23, 9.81, 7.74], [2.56, 2.63, 9.74], [8.34, 1.98, 0.2], [5.11, 2.86, 3.36], [8.45, 4.79, 2.99], [6.15, 7.07, 0.5], [5.43, 0.51, 3.03], [8.06, 4.88, 9.23], [6.1, 5.56, 3.13], [2.56, 2.73, 1.23], [1.26, 5.4, 9.86], [4.18, 3.7, 4.13], [5.27, 1.74, 8.27], [8.02, 7.76, 4.37], [9.89, 3.8, 1.3], [9.13, 3.67, 2.44], [7.1, 4.5, 3.16], [9.72, 2.58, 0.47], [5.91, 0.28, 0.08], [3.21, 0.91, 7.14], [1.66, 1.29, 3.94], [7.4, 2.02, 3.11], [6.53, 3.13, 3.16]], "H": [[4.75, 3.64, 0.41], [8.74, 4.69, 0.05], [7.29, 2.31, 5.27], [3.32, 1.98, 9.32]], "Si": [[7.64, 6.71, 9.26], [1.81, 9.69, 7.62], [6.72, 8.97, 7.34], [3.57, 8.07, 1.06], [9.12, 0.27, 6.25], [7.55, 9.57, 4.7], [1.05, 7.19, 9.58], [1.06, 7.49, 6.5], [8.69, 7.59, 1.62], [0.48, 2.97, 7.19], [7.01, 9.81, 1.42], [2.63, 7.12, 4.76], [7.99, 6.65, 5.96], [9.78, 1.14, 1.73], [0.92, 2.06, 9.19], [3.89, 7.67, 8.17], [1.51, 9.47, 4.44], [3.08, 4.95, 7.21], [1.1, 4.89, 5.98], [5.16, 5.78, 1.54], [5.93, 5.69, 7.39], [9.16, 9.51, 9.22], [2.72, 1.32, 2.38], [2.64, 4.59, 3.25], [1.55, 9.84, 0.99], [5.28, 5.14, 4.73], [2.67, 2.62, 4.88], [2.74, 4.48, 9.4], [4.86, 8.36, 5.14], [6.45, 7.38, 3.36], [9.07, 4.68, 7.62], [0.2, 2.41, 4.3], [4.43, 8.91, 2.94]]}}, "density": {"method": "It's an input.", "g_per_cm3": 2.84}, "pressure": {"method": "The static pressure at that density, in r²SCAN+rVV10 by our DFT code.", "known_error": "It was within 1.5 GPa of VASP's in 19 films. It depends on the quench, and isn't a prediction of a deposited film's stress.", "gpa": 6.7}, "thermal_conductivity": {"method": "Calculated by the harmonic theory of Allen and Feldman, in r²SCAN+rVV10 without spin, by our plane-wave PAW DFT code. That relaxed the cell's atoms again at its volume, to 0.003 eV/Å, and found its force constants by perturbation theory, at 500 eV and the k-point (¼, ¼, ¼). They were interpolated to 4×4×4 wavevectors. The long-ranged forces of the Born charges are left out in this cell, where the filled and empty levels at that k-point, which may be a defect's, lie within 0.5 eV, and the levels there are smeared by 0.05 eV. A mode's diffusivity sums its couplings to the others by the heat flux, and we gave that sum's delta function a Gaussian's standard deviation of 2.1 meV, which is four spacings of the lower half of the modes. The modes have Bose–Einstein statistics, and the structure is frozen at every temperature. Anharmonicity, the long free paths of sound waves, any electrons' heat and a film's interfaces are left out.", "known_error": "It failed its check, and can read far too low. For 17 films of silicon nitride, silicon and carbon at room temperature, it gave a median 0.7 of the measured value, and 0.4 to 1.0 for eight in ten. It told them apart no better than one constant does. Hydrogenated silicon came out at a third of the measured value, and a bulk diamond-like carbon at under a tenth. Three carbon films read 0.8 to 1.5 at room temperature, and 0.4 to 0.9 at 100 K.", "cautions": ["Some of these results are doubtful; see the notes after them."], "at_300_k_w_per_m_k": 1.21, "along_x_y_and_z_at_300_k_w_per_m_k": [1.28, 1.39, 0.978], "by_temperature_w_per_m_k": {"100 K": 0.464, "150 K": 0.751, "200 K": 0.962, "250 K": 1.11, "300 K": 1.21, "400 K": 1.35, "500 K": 1.42, "600 K": 1.46}, "notes_on_the_results": {"cautions": ["In this cell, halving or doubling the Gaussian changes the value at 100 K by 19%."]}}, "run_times": ["r²SCAN+rVV10 relaxation, perturbation theory and Allen–Feldman sums in our DFT code (102 atoms): 528 s on 16 vCPUs (AMD EPYC)."]}